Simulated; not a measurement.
{"material": "amorphous Al₄₆La₃₀Hf₂₄ oxynitride with 30% N", "family": "amorphous high-κ oxides", "design": {"base": "Al", "second": "Hf", "second_percent": 24, "third": "La", "third_percent": 30, "fourth": null, "fourth_percent": 0, "nitrogen": 30}, "nominal_atomic_percent": {"Al": 19.1, "Hf": 9.96, "La": 12.45, "N": 17.55, "O": 40.94}, "method": "One cell of this glass, which learned potentials quenched from the melt and DFT then relaxed. One cell's values scatter about the glass's. Springs kept the hot anions from pairing. So fast a quench leaves more disorder than a real glass has, and the composition may really crystallise or unmix. VASP then calculated the cells in r²SCAN+rVV10 at one k-point, without spin. A cell counts as relaxed if no force is over 0.15 eV/Å. A learned potential proposes how the ions follow a strain or a field, and directions in which it slides are pinned. That can leave one cell's modulus a fifth too high. The moduli are Voigt's averages, an upper bound. Neighbours are counted within 1.32 times the cation's usual distance to its three nearest anions, and their means are over the cations. The mean bond length averages each kind of bond's median. The formation energy is from the elements' crystals and molecules, whose runs had their own cutoff and k-meshes, with no correction. The electrons' responses are plain r²SCAN's. The spectrum is of independent electrons on a finer mesh, with the empty bands raised by HSE06's shift. Tauc's line is fitted where α is 30,000 to 200,000 per cm, and no gap is given where it ends well below the cells' lowest transitions. The index is at 633 nm, from ε∞ in a finite field, with that spectrum's dispersion.", "check_against_measurements": {"summary": "Against measurements on dense films and bulk glasses of oxides and oxynitrides, this method's mean error, and its root-mean-square error in a change, were: density 1% low and 5% (45 cases); Young's modulus 18% low and 21% (29 cases); index 1% high and 3% (34 cases); dielectric constant κ 3% low and 37% (76 cases); Tauc gap 13% low and 23% (31 cases, and 1 with no value). Over amorphous materials of all sorts, they were 1% high and 2% for 50 bond lengths, and 1% high and 13% for 53 coordination numbers. No formation energy or thermal conductivity was compared.", "properties": {"density": {"bar": "met", "least_change_taken_as_resolved": "12%"}, "Young's modulus": {"bar": "missed, with an error in a change of 21% (23% among films), against a bar of 11% and 64% for predicting no change", "least_change_taken_as_resolved": "26%"}, "refractive index": {"bar": "missed, with an error in a change of 4.1% among films, against a bar of 3.5% and 19% for predicting no change", "least_change_taken_as_resolved": "7%"}, "dielectric constant κ": {"bar": "missed, with an error in a change of 37% (45% among films), against a bar of 15% and 90% for predicting no change", "least_change_taken_as_resolved": "57%"}, "Tauc gap": {"bar": "missed, with an error in a change of 23%, against a bar of 9% and 39% for predicting no change", "least_change_taken_as_resolved": "26%"}, "mean bond length": {"bar": "missed, with an error in a change of 2.7% among films, against a bar of 2% and 22% for predicting no change", "least_change_taken_as_resolved": "4%"}, "mean coordination number": {"bar": "missed, with an error in a change of 13% (15% among films), against a bar of 10% and 69% for predicting no change", "least_change_taken_as_resolved": "17%"}}}, "known_limit": "In the comparison with measurements, five of nine films with much La or Zr had a calculated κ of 1.6 to 1.8 times the measured one, though two of LaLuO₃ had a third too little. So a rise in κ that comes from adding either may not be real.", "atoms_in_the_cell": {"Al": 19, "Hf": 10, "La": 12, "N": 17, "O": 41}, "density_g_per_cm3": 6.113, "youngs_modulus_gpa": 121.082, "mean_coordination": 5.439, "mean_bond_length_angstrom": 2.199, "formation_energy_ev_per_atom": -2.92, "static_dielectric_constant": 19.841, "refractive_index": 2.1, "tauc_gap_ev": 3.977, "bulk_modulus_gpa": 93.297, "shear_modulus_gpa": 47.162, "electronic_dielectric_constant": 4.239, "hse06_gap_between_levels_at_gamma_ev": 4.082, "failures": [], "structure_from_the_learned_potential": {"cubic_cell_side_angstrom": 11.0, "positions_angstrom": {"Al": [[8.503, 2.031, 8.633], [4.496, 5.768, 10.02], [1.336, 9.711, 5.604], [4.751, 0.54, 9.718], [9.037, 10.103, 4.931], [0.022, 2.837, 8.333], [1.385, 4.13, 4.851], [1.61, 0.411, 8.905], [2.045, 8.224, 2.871], [5.344, 5.844, 7.125], [2.856, 6.983, 5.442], [7.436, 10.14, 10.112], [3.808, 2.829, 3.061], [8.809, 7.801, 6.721], [7.24, 7.28, 8.908], [5.5, 3.224, 8.235], [3.571, 10.717, 3.193], [1.991, 10.163, 0.478], [8.248, 9.256, 2.037]], "Hf": [[6.133, 3.307, 0.433], [1.758, 6.632, 10.909], [6.739, 6.224, 1.942], [6.552, 10.453, 7.339], [5.879, 4.279, 4.86], [9.953, 10.747, 7.76], [9.286, 5.006, 10.346], [8.995, 3.743, 3.054], [0.846, 4.485, 1.934], [3.716, 5.659, 2.204]], "La": [[8.759, 4.398, 6.565], [5.096, 9.055, 1.005], [0.603, 6.422, 7.693], [10.258, 8.762, 10.599], [5.903, 8.11, 4.665], [2.946, 2.698, 10.935], [6.987, 1.197, 3.455], [3.483, 1.381, 6.264], [0.751, 1.07, 3.4], [10.225, 6.98, 3.689], [3.557, 8.835, 8.076], [9.919, 1.458, 0.552]], "N": [[10.926, 6.292, 10.158], [10.936, 10.97, 9.426], [7.658, 3.352, 4.605], [3.014, 0.03, 10.078], [8.116, 0.224, 8.81], [9.657, 3.094, 9.656], [2.941, 9.534, 1.934], [4.905, 3.972, 9.812], [4.908, 4.11, 6.746], [1.434, 6.678, 2.067], [10.841, 4.407, 3.854], [6.786, 8.195, 2.336], [2.45, 4.81, 0.569], [4.731, 3.703, 1.759], [4.808, 10.066, 6.559], [4.755, 6.661, 0.706], [5.455, 5.779, 3.488]], "O": [[3.133, 1.318, 2.547], [1.625, 8.664, 10.561], [1.873, 5.592, 5.687], [8.555, 8.432, 5.087], [5.465, 1.407, 0.038], [1.857, 10.656, 7.292], [6.799, 5.919, 6.068], [4.877, 2.452, 4.402], [5.623, 6.577, 8.77], [5.084, 1.418, 8.197], [2.997, 6.508, 9.24], [1.619, 2.196, 8.724], [4.333, 7.09, 6.391], [7.808, 10.964, 5.876], [9.614, 8.232, 1.731], [7.395, 5.103, 0.252], [8.351, 5.707, 3.005], [8.017, 10.48, 0.718], [3.376, 7.451, 3.831], [2.531, 10.734, 4.661], [0.975, 2.538, 1.392], [0.473, 10.772, 1.173], [10.629, 10.484, 5.65], [7.264, 3.098, 8.109], [9.679, 1.809, 2.976], [5.718, 10.038, 9.521], [9.959, 4.366, 1.198], [2.576, 4.131, 3.387], [7.234, 8.425, 7.454], [8.597, 10.414, 3.306], [9.823, 1.834, 7.378], [5.284, 10.397, 3.288], [8.469, 6.057, 8.643], [1.69, 2.453, 5.259], [7.715, 8.385, 10.163], [9.814, 6.468, 6.164], [0.858, 8.765, 4.073], [1.928, 8.187, 6.409], [9.924, 8.676, 7.821], [0.04, 4.286, 7.383], [7.674, 2.645, 1.643]]}}, "structure_relaxed_by_dft": {"cubic_cell_side_angstrom": 10.969, "positions_angstrom": {"Al": [[8.51, 2.029, 8.596], [4.465, 5.734, 10.008], [1.357, 9.697, 5.611], [4.748, 0.531, 9.706], [9.011, 10.032, 4.964], [0.062, 2.823, 8.255], [1.341, 4.126, 4.835], [1.625, 0.393, 8.873], [2.032, 8.223, 2.87], [5.324, 5.794, 7.125], [2.858, 6.98, 5.424], [7.411, 10.112, 10.107], [3.791, 2.831, 3.051], [8.753, 7.699, 6.786], [7.188, 7.278, 8.913], [5.506, 3.193, 8.212], [3.563, 10.72, 3.19], [1.984, 10.145, 0.48], [8.226, 9.223, 2.045]], "Hf": [[6.104, 3.309, 0.427], [1.753, 6.62, 10.867], [6.679, 6.222, 1.919], [6.506, 10.468, 7.351], [5.86, 4.266, 4.846], [9.944, 10.708, 7.736], [9.253, 5.006, 10.281], [8.947, 3.743, 2.992], [0.84, 4.471, 1.909], [3.665, 5.696, 2.242]], "La": [[8.777, 4.339, 6.486], [5.088, 9.077, 1.026], [0.611, 6.401, 7.642], [10.219, 8.723, 10.543], [5.907, 8.103, 4.714], [2.925, 2.663, 10.918], [7.016, 1.166, 3.445], [3.436, 1.448, 6.27], [0.711, 1.04, 3.405], [10.188, 6.959, 3.683], [3.574, 8.777, 8.08], [9.875, 1.437, 0.524]], "N": [[10.889, 6.3, 10.097], [10.918, 10.953, 9.416], [7.633, 3.318, 4.568], [3.015, 0.028, 10.054], [8.118, 0.228, 8.825], [9.682, 3.119, 9.581], [2.934, 9.524, 1.937], [4.877, 3.938, 9.776], [4.885, 4.057, 6.731], [1.464, 6.65, 2.076], [10.772, 4.39, 3.826], [6.754, 8.18, 2.352], [2.434, 4.788, 0.549], [4.722, 3.717, 1.764], [4.813, 9.971, 6.522], [4.731, 6.653, 0.708], [5.419, 5.787, 3.495]], "O": [[3.103, 1.332, 2.516], [1.631, 8.646, 10.534], [1.856, 5.602, 5.612], [8.514, 8.371, 5.144], [5.455, 1.4, 0.056], [1.854, 10.619, 7.263], [6.778, 5.867, 6.059], [4.843, 2.451, 4.403], [5.592, 6.544, 8.762], [5.133, 1.37, 8.173], [2.978, 6.479, 9.2], [1.661, 2.168, 8.635], [4.317, 7.033, 6.39], [7.8, 10.93, 5.894], [9.581, 8.193, 1.712], [7.364, 5.115, 0.203], [8.298, 5.699, 2.986], [7.96, 10.463, 0.757], [3.373, 7.459, 3.82], [2.536, 10.727, 4.659], [0.935, 2.53, 1.352], [0.461, 10.733, 1.187], [10.609, 10.449, 5.654], [7.269, 3.101, 8.089], [9.62, 1.788, 2.957], [5.699, 9.995, 9.504], [9.92, 4.405, 1.161], [2.541, 4.114, 3.36], [7.194, 8.416, 7.478], [8.6, 10.34, 3.336], [9.811, 1.824, 7.32], [5.28, 10.419, 3.272], [8.468, 6.124, 8.54], [1.657, 2.449, 5.236], [7.68, 8.354, 10.189], [9.801, 6.427, 6.128], [0.856, 8.759, 4.079], [1.937, 8.168, 6.406], [9.89, 8.646, 7.823], [0.11, 4.243, 7.264], [7.676, 2.641, 1.577]]}}, "run_times": ["melt and quench on the learned potential PET-MAD-S 1.6 (with VASP's single points, to correct its pressure), 6 runs (99 to 101 atoms): 7,555 to 8,384 s each on 4 vCPUs (AMD EPYC).", "r²SCAN+rVV10 relaxation in VASP, 6 runs (99 to 101 atoms): 664 to 12,706 s each on 16 vCPUs (AMD EPYC).", "r²SCAN response to a field in VASP, 4 runs (99 to 101 atoms): 1,410 to 3,470 s each on 16 vCPUs (AMD EPYC, Intel Xeon).", "r²SCAN+rVV10 force constants in VASP, 4 runs (99 to 101 atoms): 741 to 1,244 s each on 16 vCPUs (AMD EPYC, Intel Xeon).", "r²SCAN+rVV10 elastic constants in VASP, 6 runs (99 to 101 atoms): 1,172 to 1,891 s each on 16 vCPUs (AMD EPYC, Intel Xeon).", "HSE06 levels in VASP, 4 runs (99 to 101 atoms): 174 to 537 s each on 16 vCPUs (AMD EPYC, Intel Xeon).", "r²SCAN optical spectrum in VASP, 4 runs (99 to 101 atoms): 620 to 1,309 s each on 16 vCPUs (AMD EPYC, Intel Xeon)."]}